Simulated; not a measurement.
{"material": "A monolayer of TaOClI (Cl above, I below), of NbOI₂'s type", "series": ["Monolayers of NbOI₂'s type, with X, Cl and I (Cl above, I below): the element X changes", "Monolayers of NbOI₂'s type, with Ta, X and I (X above, I below): the element X changes", "Monolayers of NbOI₂'s type, with Ta, Cl and X (Cl above, X below): the element X changes"], "method": "Plane-wave PAW DFT in VASP, with static nuclei and a dipole correction, for a free-standing layer. It's relaxed in r²SCAN+rVV10 at 700 eV and 8×6 k-points, and everything is relaxed again in each of r²SCAN, PBEsol and LDA. The polar form's lattice is relaxed. HSE06 gives single points on the r²SCAN+rVV10 structures, at 450 eV and 6×4 k-points. Levels are generalised Kohn–Sham ones, on the mesh and the lines of symmetry, or for HSE06 on its mesh and at the main method's edges and valleys. Spin–orbit coupling is left out unless it's named, and starts with spin were tried in r²SCAN+rVV10. The layer's type of structure is assumed, and it may never have been made in that form. The polar form is tested by shaking it and relaxing it again without symmetry, in one cell. A reversal is the same in every cell, on the polar form's lattice. Its path is a climbing-image elastic band without symmetry, by way of the lowest of several forms that lie midway between the polarities. Any other of those that lies under that band's top gets a band too, and the lowest top, to within 1%, is the barrier. It's tested for a lower way beside it, by its curvatures or, if it's a midway form, by a shake. HSE06's barrier is only the highest of its energies at the summits and wells of r²SCAN+rVV10's path, and not its own saddle's. Real layers switch by nuclei and moving walls, so the barrier gives no coercive field or Curie temperature. The FFT grids are set by hand, so that compared runs share them, and VASP warns wherever one is under its accurate size.", "definitions": "The layer has metal–oxygen chains along x, which halogens bridge along y, in a rectangular cell of 8 atoms. Its polar shift is the metals' along x, from midway between their oxygens. The pairing is the difference between the long and short metal–metal distances along y. The polarisation is the dipole per area, from Berry phases on the straight way from no shift, and the effective charge is a metal's share of that dipole over the shift. The potential's step is the electrostatic potential in the vacuum above less that below, and so is positive where the dipole points up. An electron's vacuum level is that much higher below than above.", "known_errors": ["Against measurements, r²SCAN+rVV10's mean absolute error, as a share of their mean, is 0.4% for lattice constants (16 values; 8% in changes between like cases, with 15 of 16 the right way; mark met); 21% for polar displacements in the types of NbOI₂ and CuInP₂S₆ (8 values, mostly too low; 33% in changes between like cases, with 5 of 5 the right way; mark missed); 5% for the metals' pairing in NbOI₂'s type (3 values, mostly too high; 16% in changes between like cases, with 3 of 3 the right way; mark met); and it's right on whether one cell is polar, antipolar or centred for 17 of 17 compounds (mark met). The marks are our own, and were set beforehand. Nearly all those measurements are of bulk crystals, and some at room temperature. They don't include the lattices of SnS, SnSe, GeS or GeSe, on which the methods differ far more.", "Polarisations and barriers weren't checked against measurements. In an early sample of these monolayers, r²SCAN+rVV10's barriers differ from the RPA's by 4.6% (4 cases, mostly above, and 8% at worst). A barrier depends steeply on the lattice. Repeats with other shakes and four times the search found no lower form, and moved the relaxed barriers by up to 0.2 meV a cell in SnS, GeSe and In₂Se₃, and 2.5 meV (0.9%) in CuInP₂S₆.", "In an early sample, Quantum ESPRESSO differs from VASP by 0.1% (2 cases, mostly below, and 0.8% at worst) in the polarisation, and 3.0% (2 cases, and 47% at worst) in the barrier. Each such percentage is the sum of the differences' sizes over the sum of the values'. A later case can differ by more than the sample's worst.", "Band edges and gaps weren't checked against measurements. These methods' gaps, HSE06's included, are usually under a free layer's quasiparticle gap."], "verdict": {"r²SCAN+rVV10": "It has no polar well of 0.1 meV a cell or more.", "r²SCAN": "It has no polar well of 0.1 meV a cell or more.", "PBEsol": "It has no polar well of 0.1 meV a cell or more.", "LDA": "It has no polar well of 0.1 meV a cell or more.", "methods_agree_on_whether_it_has_a_stable_polar_form": "yes"}, "form_relaxed_from_a_polar_start": {"r²SCAN+rVV10": {"lattice_A": [3.849, 7.088], "thickness_A": 4.26, "polar_shift_A": 0.0, "pairing_A": 1.122}, "r²SCAN": {"lattice_A": [3.855, 7.122], "thickness_A": 4.26, "polar_shift_A": 0.0, "pairing_A": 1.133}, "PBEsol": {"lattice_A": [3.851, 7.061], "thickness_A": 4.22, "polar_shift_A": 0.0, "pairing_A": 1.079}, "LDA": {"lattice_A": [3.83, 7.005], "thickness_A": 4.2, "polar_shift_A": 0.0, "pairing_A": 1.058}, "r²SCAN+rVV10_bonds_A": ["Ta: 1 O at 1.92, 1 O at 1.93, 1 Cl at 2.46, 1 Cl at 2.58, 1 I at 2.75, 1 I at 2.84"], "potential's_step_V": {"r²SCAN+rVV10": -1.028, "r²SCAN": -1.034, "PBEsol": -0.978, "LDA": -0.971, "HSE06": -1.039}, "gap_eV": {"r²SCAN+rVV10": 1.149, "r²SCAN": 1.142, "PBEsol": 0.815, "PBEsol with spin–orbit coupling": 0.764, "LDA": 0.783, "HSE06": 1.789}, "valence_and_conduction_edges_against_the_vacuum_above_eV": {"r²SCAN+rVV10": [-6.08, -4.931], "r²SCAN": [-6.071, -4.929], "PBEsol": [-5.75, -4.935], "PBEsol with spin–orbit coupling": [-5.733, -4.969], "LDA": [-5.925, -5.142], "HSE06": [-6.489, -4.7]}, "their_places": {"r²SCAN+rVV10": ["X", "Y"], "PBEsol with spin–orbit coupling": ["0.17 of the way from X to S", "0.92 of the way from Γ to Y"], "HSE06": ["X", "Y"]}}, "other_forms'_energies_on_that_lattice_meV_per_cell": {"with no polar shift": {"r²SCAN+rVV10": 0.0, "r²SCAN": -0.02, "PBEsol": 0.0, "LDA": 0.0}, "with the cell's two metals shifted opposite ways": {"r²SCAN+rVV10": "relaxes to no shift", "r²SCAN": "relaxes to no shift", "PBEsol": "relaxes to no shift", "LDA": "relaxes to no shift"}}, "other_forms'_energies_on_their_own_lattices_meV_per_cell": {"with no polar shift": {"r²SCAN+rVV10": 0.0, "r²SCAN": -0.02, "PBEsol": 0.0, "LDA": 0.0}, "with the cell's two metals shifted opposite ways": {"r²SCAN+rVV10": "relaxes to no shift", "r²SCAN": "relaxes to no shift", "PBEsol": "relaxes to no shift", "LDA": "relaxes to no shift"}}, "other_forms_in_larger_cells": {"search": "The learned potential PET-MAD relaxed 96 shaken starts in cells of 1×1, 2×1 and 1×2, on the polar form's lattice. It found no other form lower than 10 meV an atom above the polar one."}, "r²SCAN+rVV10_structure_relaxed_from_a_polar_start": {"cell_A": [[3.8487, 0.0, 0.0], [0.0, 7.0879, 0.0], [0.0, 0.0, 19.0]], "fractional_positions": {"Ta": "0.0130 0.7896 0.5092; 0.0130 0.2104 0.5092", "O": "0.5129 0.7808 0.5099; 0.5129 0.2192 0.5099", "Cl": "0.0129 0.0000 0.6122; 0.0129 0.5000 0.5919", "I": "0.0130 0.0000 0.3877; 0.0128 0.5000 0.4059"}}, "run_times": ["r²SCAN+rVV10 relaxation in VASP, 4 runs (8 atoms): 333 to 1,747 s each on 16 vCPUs (AMD EPYC).", "r²SCAN+rVV10 single point and bands in VASP (8 atoms): 561 s on 32 vCPUs (AMD EPYC).", "r²SCAN+rVV10 relaxation in VASP, 3 runs (8 atoms): 979 to 1,732 s each on 32 vCPUs (AMD EPYC, Intel Xeon).", "r²SCAN relaxation in VASP, 3 runs (8 atoms): 290 to 1,736 s each on 16 vCPUs (AMD EPYC).", "r²SCAN single point and bands in VASP (8 atoms): 821 s on 32 vCPUs (AMD EPYC).", "r²SCAN relaxation in VASP, 3 runs (8 atoms): 765 to 1,570 s each on 32 vCPUs (AMD EPYC, Intel Xeon).", "PBEsol relaxation in VASP, 6 runs (8 atoms): 128 to 1,410 s each on 16 vCPUs (AMD EPYC).", "PBEsol single point and bands in VASP (8 atoms): 222 s on 32 vCPUs (AMD EPYC).", "PBEsol single point and bands with spin–orbit coupling in VASP (8 atoms): 1,249 s on 32 vCPUs (AMD EPYC).", "LDA relaxation in VASP, 6 runs (8 atoms): 121 to 1,392 s each on 16 vCPUs (AMD EPYC, Intel Xeon).", "LDA single point and bands in VASP (8 atoms): 261 s on 32 vCPUs (AMD EPYC).", "HSE06 single point in VASP (8 atoms): 2,295 s on 32 vCPUs (AMD EPYC).", "r²SCAN+rVV10 single points with spin in VASP (8 atoms): 1,418 s on 16 vCPUs (AMD EPYC).", "a search for other forms with the learned potential PET-MAD (16 atoms): 87 s on 16 vCPUs (AMD EPYC)."]}